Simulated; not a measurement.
{"formula": "NaYAs2O7", "space_group": "C2", "property": "effective masses", "method": {"name": "r²SCAN without spin–orbit coupling or phonons, as the bare bands' conductivity masses, averaged over each edge's carriers at 300 K", "program": "The DFT code and BoltzTraP2 26.3.1", "known_error": "We have no test on bands as narrow as its holes', whose masses depend strongly on the functional, and whose real carriers often hop as small polarons, while in our tests the electrons' masses of 12 semiconductors were 8% off HSE06's."}, "notes": ["A carrier's mass is the harmonic mean over directions.", "The distance to the next band is the least at one k-point, among the states within 0.1 eV of the edge.", "Coordinates of k are in the reciprocal axes of the conventional cell.", "The remaining notes are on the crystal's structure and ground state.", "The gap in r²SCAN is typically 20 to 30% too narrow, by our tests."], "structure": {"cell": {"a": 7.121, "b": 9.165, "c": 4.966, "beta": 102.15}, "sites": [["Na", "2a", 0, 0, 0], ["Y", "2a", 0, 0.6153, 0], ["As", "4c", 0.2125, 0.2879, 0.4149], ["O", "2b", 0, 0.2235, 0.5], ["O", "4c", 0.1287, 0.7994, 0.2869], ["O", "4c", 0.179, 0.4473, 0.2518], ["O", "4c", 0.2466, 0.6521, 0.79]], "relaxed_in": "r²SCAN", "starting_structure": "a calculated one from the Open Quantum Materials Database"}, "values": {"electron_mass_mₑ": 0.53, "electron_masses_by_direction_mₑ": {"at 4° from [10−1]": 0.44, "at 25° from [101]": 0.56, "along b": 0.62}, "electron_density_of_states_mass_mₑ": 0.52, "effective_density_of_conduction_states_at_300_K_per_cm3": 9.5e+18, "conduction_bottom_at": "Γ", "distance_to_the_next_conduction_band_eV": 2.3, "hole_mass_mₑ": 4.6, "hole_masses_by_direction_mₑ": {"along b": 3.0, "at 22° from the normal to the ab plane": 4.7, "at 9° from [10−1]": 8.6}, "hole_density_of_states_mass_mₑ": 5.4, "effective_density_of_valence_states_at_300_K_per_cm3": 3.1e+20, "valence_top_at": "zone-boundary point k = (0, 0, 0.5)", "distance_to_the_next_valence_band_eV": 0.11}, "ground_state": {"method": "r²SCAN", "program": "dft", "energy_above_hull_meV_per_atom": 18, "magnetic_order": "none"}, "run_times": {"this_property": ["r²SCAN single point with band energies (11 atoms, 60 k-points, bands at 109 k-points): 33 s on 4 vCPUs (Intel Xeon).", "r²SCAN single point with band energies, 4 runs (11 atoms, 60 k-points): from 12 s (bands at 141 k-points) to 24 s (bands at 320 k-points) on 16 vCPUs, summing to 68 s.", "BoltzTraP2, band interpolation and Boltzmann transport (11 atoms, 5 bands, 507 irreducible k-points): 8 s on 4 vCPUs (AMD EPYC).", "Together these used 21 vCPU-minutes."]}}